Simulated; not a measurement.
{"film": "amorphous In–Zn oxide (In:Zn = 1:2)", "defect": "an oxygen vacancy", "method": "Plane-wave PAW DFT in VASP 6.6.1, with the potentials In_d, Ga_d_GW, Zn, O and H, at 450 eV, in a periodic amorphous cell of about 72 metal atoms, made self-consistent at the one k-point (¼, ¼, ¼). Each run begins with a rough one in PBEsol, which in a charged cell gives a BRMIX warning, as it starts from neutral atoms. Every run is a single point at a structure that r²SCAN relaxed in our DFT code, in a cell that a learned potential had quenched. A defect's structure is a minimum from a search about one site. It needn't be the lowest there, nor its charge the stable one. The cell has one defect for about 100 O, and a uniform background cancels any charge. Its O are matched to the perfect film's by the least movement, which also names any vacant site, and a distance from the defect is from the nearest of that site and its H. The O K edge is the absorption of X-rays by one O's 1s electron, in the dipole approximation, as the mean of three polarisations. The cell is made self-consistent, without spin, with a whole 1s electron or half of one taken from that O and from the cell, in the meta-GGA r²SCAN or LAK. With that density held, the empty levels are found at four special k-points. A line's energy is its level, plus the cost in total energy of the whole hole in the same functional, plus one constant for each method, which puts crystalline ZnO's highest peak at 537.6 eV, the median of seven published spectra, which span 1.1 eV. Lines are Gaussians, 1 eV wide at half height, and there are no vibrations or excitations of a second electron. Everything is for 528 to 548 eV. The edge is where the cross-section first reaches 0.25 Mb, the mean energy is weighted by it, and a peak is a maximum that stands out by 3% of the highest. An initial-state shift is the depth of r²SCAN's 1s level with no hole, less the mean in the perfect cell. For that, the levels of the half of the atoms that lie furthest from the defect are aligned with the perfect cell's. The O is the hydroxyl's, or at a vacancy the one within 4 Å whose level the vacancy changes most, up or down. It's compared with the O at the same site of the perfect film. A film's spectrum would be the mean over all its O. The initial-state shifts aren't corrected for the charged defect's periodic images or background. In, Ga and Zn count as bonded to O within 2.65, 2.35 and 2.5 Å, and to H within 2.45, 2.2 and 2.25, and H to O within 1.3.", "film's_making": "The film is modelled by 7 cubic, periodic and stoichiometric cells of 156 atoms, with no surface and no hydrogen of their own. A learned potential cooled each from a melt, at 10 K/ps from 1,900 to 700 K, at no pressure. 1 more of this film's cells was dropped for beginning to crystallise. r²SCAN relaxed the cells to zero pressure, though a cube keeps a shear stress of about 1 GPa, and aged them: it put a vacancy (neutral, and +2) or a proton at each O, or a hydride beside each metal atom, relaxed, undid that and relaxed again, and kept any form that was over 0.04 eV lower with no O–O or metal–metal bond. A wider search can still find lower ones. A sputtered or ALD film isn't made so, and its structure may differ.", "known_errors": "At three sites in r²SCAN with a whole hole, a 3×3×3 mesh in place of the four k-points changed the cross-section by 1% on average, and moved the edge and peaks by at most 0.1 eV, though a faint peak can come or go. No larger cell was tried, and no second code has repeated a spectrum.", "lab_check": "Six measured peaks of crystalline β-Ga₂O₃, In₂O₃ and Mg(OH)₂ were compared with our nearest ones. On the scale that we had fixed beforehand, from the highest peaks of ZnO and MgO, r²SCAN's with a whole hole were 1.0 eV off on average, or 30% of the peaks' spacing, which misses our bar of 15%. That matched different peaks of MgO, so after seeing the spectra we set the scale here on ZnO alone. On it the miss is 0.5 eV (15%) with a whole hole in either functional, which is no fresh test. Half a hole does as well on the oxides, but gives no separate first peak in the hydroxide. The heights weren't checked, and we found no measured spectrum of a film like these or of a defect.", "series": "O K edges: oxygen vacancies in amorphous In–Zn oxide (In:Zn = 1:2)", "cell": {"name": "cell 2, site 138", "atoms_with_no_defect": "In24 Zn48 O84", "side_Å": 12.53, "film's_density_g/cm³": 6.17}, "charge": "+2", "metals_about_the_vacant_site_in_the_perfect_film": "InZn3", "atoms_within_4_Å_of_the_defect_or_described_below,_by_their_numbers_in_this_cell,_xyz_in_Å": "the vacant site: 0.00 0.00 0.00; In 14: -0.71 -1.32 -1.71; O 138: -0.56 0.71 -2.12; Zn 52: 0.13 2.18 -1.02; Zn 68: 1.60 -0.29 1.96; Zn 29: -1.41 1.47 1.70; O 131: 0.23 0.98 2.56; O 127: 1.97 2.15 -0.32; O 103: -2.60 -1.19 -0.79; O 128: -1.20 2.76 0.33; O 133: -0.42 -3.07 -0.52; O 106: 1.86 -2.18 1.31; O 129: -1.30 -1.74 2.28; Zn 48: 0.00 -2.98 1.39; Zn 42: -2.91 -1.17 1.18; O 91: 1.33 -2.05 -2.44; O 126: -3.14 0.66 1.85; O 152: 3.35 0.36 1.73; Zn 47: -0.42 -0.57 3.74; In 15: 3.83 0.97 -0.21", "about_this_form": ["The perfect film here is a lower form of the cell, to which the search for this defect led."], "O": "atom 131", "is": "the most changed O within 4 Å", "neighbours_(and_how_many_O_each_metal_has)": "Zn at 1.92 Å (3 O), Zn at 1.96 Å (4 O), Zn at 2.03 Å (4 O), Zn at 2.06 Å (5 O)", "from_the_defect_Å": 2.75, "in_the_perfect_film": "Zn at 1.96 Å (4 O), Zn at 1.97 Å (4 O), Zn at 1.99 Å (4 O), Zn at 2.04 Å (4 O)", "moved_from_there_Å": 0.08, "initial-state_shift_in_r²SCAN_eV": 0.52, "of_which_the_change_from_the_perfect_film_eV": 0.55, "absorption_in_the_perfect_film": {"cross-section_in_Mb_at_every_0.5_eV_from_528_eV": {"r²SCAN, whole hole": "0.00 0.00 0.00 0.00 0.00 0.02 0.05 0.10 0.19 0.35 0.62 0.91 1.08 1.13 1.10 1.00 0.84 0.75 0.72 0.61 0.49 0.48 0.56 0.59 0.58 0.56 0.50 0.48 0.49 0.49 0.46 0.43 0.41 0.41 0.40 0.38 0.36 0.33 0.35 0.40 0.43", "r²SCAN, half a hole": "0.00 0.00 0.00 0.01 0.02 0.05 0.09 0.14 0.24 0.38 0.58 0.78 0.92 1.10 1.23 1.17 1.07 1.05 0.92 0.69 0.58 0.64 0.70 0.72 0.71 0.65 0.61 0.60 0.61 0.61 0.59 0.54 0.51 0.50 0.47 0.43 0.39 0.39 0.43 0.46 0.49", "LAK, whole hole": "0.00 0.00 0.00 0.00 0.00 0.02 0.05 0.12 0.22 0.40 0.68 0.94 1.07 1.09 1.06 0.94 0.79 0.70 0.66 0.57 0.46 0.47 0.54 0.57 0.56 0.54 0.49 0.46 0.47 0.46 0.44 0.41 0.40 0.40 0.39 0.38 0.35 0.33 0.36 0.41 0.43"}, "peaks_in_eV_(and_Mb)": {"r²SCAN, whole hole": "534.5 (1.13), 539.5 (0.59)", "r²SCAN, half a hole": "535.1 (1.23), 539.7 (0.73)", "LAK, whole hole": "534.4 (1.10), 539.4 (0.57)"}, "edge_eV": {"r²SCAN, whole hole": 532.22, "r²SCAN, half a hole": 532.06, "LAK, whole hole": 532.13}, "mean_energy_eV": {"r²SCAN, whole hole": 538.67, "r²SCAN, half a hole": 538.87, "LAK, whole hole": 538.62}}, "absorption_with_the_defect": {"cross-section_in_Mb_at_every_0.5_eV_from_528_eV": {"r²SCAN, whole hole": "0.00 0.00 0.00 0.00 0.00 0.01 0.04 0.09 0.23 0.49 0.80 1.02 1.11 1.01 0.88 0.87 0.82 0.76 0.77 0.74 0.57 0.44 0.47 0.54 0.57 0.58 0.55 0.47 0.43 0.43 0.42 0.41 0.40 0.41 0.38 0.37 0.38 0.36 0.35 0.37 0.38", "r²SCAN, half a hole": "0.00 0.00 0.00 0.00 0.01 0.03 0.07 0.15 0.28 0.48 0.71 0.96 1.07 1.01 1.00 1.01 0.96 1.00 1.07 0.88 0.63 0.58 0.64 0.68 0.72 0.73 0.65 0.58 0.55 0.53 0.50 0.50 0.51 0.48 0.45 0.45 0.42 0.40 0.41 0.42 0.43", "LAK, whole hole": "0.00 0.00 0.00 0.00 0.00 0.02 0.06 0.13 0.31 0.58 0.82 0.99 1.06 0.95 0.83 0.84 0.79 0.74 0.73 0.70 0.54 0.43 0.46 0.53 0.55 0.55 0.53 0.46 0.41 0.40 0.40 0.39 0.38 0.40 0.38 0.36 0.37 0.36 0.35 0.36 0.38"}, "peaks_in_eV_(and_Mb)": {"r²SCAN, whole hole": "533.9 (1.11), 540.4 (0.58)", "r²SCAN, half a hole": "534.0 (1.07), 536.9 (1.07), 540.3 (0.73)", "LAK, whole hole": "533.9 (1.06), 540.4 (0.56)"}, "edge_eV": {"r²SCAN, whole hole": 532.05, "r²SCAN, half a hole": 531.89, "LAK, whole hole": 531.87}, "mean_energy_eV": {"r²SCAN, whole hole": 538.56, "r²SCAN, half a hole": 538.75, "LAK, whole hole": 538.47}}, "change_from_the_perfect_film_eV": {"edge": {"r²SCAN, whole hole": -0.17, "r²SCAN, half a hole": -0.16, "LAK, whole hole": -0.26}, "mean energy": {"r²SCAN, whole hole": -0.12, "r²SCAN, half a hole": -0.13, "LAK, whole hole": -0.15}}, "run_times": ["r²SCAN ground state, with core levels and field gradients, in VASP, 2 runs (155 to 156 atoms): 587 to 655 s each on 16 vCPUs (AMD EPYC, Intel Xeon).", "r²SCAN single point with a core hole, and its absorption at that density, in VASP, 2 runs (155 to 156 atoms): 1,343 to 1,772 s each on 16 vCPUs (AMD EPYC).", "r²SCAN single point with half a core hole, and its absorption at that density, in VASP, 2 runs (155 to 156 atoms): 2,274 to 2,495 s each on 16 vCPUs (AMD EPYC, Intel Xeon).", "LAK single point with a core hole, and its absorption at that density, in VASP, 2 runs (155 to 156 atoms): 1,331 to 2,099 s each on 16 vCPUs (Intel Xeon).", "LAK ground state, with core levels and field gradients, in VASP, 2 runs (155 to 156 atoms): 606 to 810 s each on 16 vCPUs (AMD EPYC)."]}